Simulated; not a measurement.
{"formula": "Ac2CuO4", "space_group": "I4/mmm", "property": "effective masses", "method": {"name": "r²SCAN without spin–orbit coupling or phonons, as the bare bands' conductivity masses, averaged over each edge's carriers at 300 K", "program": "The DFT code and BoltzTraP2 26.3.1", "known_error": "Our tests don't cover masses that fail their checks, or that are from a gap under 0.1 eV."}, "notes": ["Carrier masses, by BoltzTraP2 on the DFT code's bands in r²SCAN without spin–orbit coupling, whose gap is 0.08 eV. They are averaged over the carriers in all of a band edge's valleys at 300 K, with one relaxation time. The figures in these notes are only a guide, and aren't given as values.", "Values are capped at 50 mₑ. A heavier mass is only rough, and the interpolation's noise can make it far too light.", "The remaining notes are on the crystal's structure and ground state.", "r²SCAN can choose the wrong magnetic order, or give one to a crystal that really has none."], "caution": "Some of these results are doubtful; see the notes after them.", "values": {"electron_mass_mₑ": null, "hole_mass_mₑ": null}, "structure": {"cell": {"a": 4.085, "c": 13.228}, "sites": [["Cu", "2a", 0, 0, 0], ["Ac", "4e", 0, 0, 0.3527], ["O", "4c", 0, 0.5, 0], ["O", "4d", 0, 0.5, 0.25]], "relaxed_in": "r²SCAN", "starting_structure": "a calculated one, made by putting other elements into a structure from the Materials Project or the Crystallography Open Database and relaxing it with the learned potential PET-OMat"}, "ground_state": {"method": "r²SCAN", "program": "dft", "energy_above_hull_meV_per_atom": 36, "magnetic_order": "antiferromagnetic"}, "notes_on_the_results": {"notes": ["Electrons: 0.49 mₑ in the ab plane and 140 along c, with a harmonic mean of 0.73. Their density-of-states mass, with all bands and valleys, is 2.03 mₑ. At the edge's own wavevector, the next band of its spin lies 4.95 eV higher. Among the states within 0.1 eV of the edge, that vertical distance falls to about 4.64 eV.", "Holes: 1.67 mₑ in the ab plane and 3.79 along c, with a harmonic mean of 2.06. Their density-of-states mass, with all bands and valleys, is 5.53 mₑ. At the edge's own wavevector, the next band of its spin lies 0.08 eV lower. Among the states within 0.1 eV of the edge, that vertical distance falls to zero.", "The magnetic cell is twice as large as the crystal's primitive cell. That folds the bands, so the next band can be the same one, brought from another wavevector.", "With a gap under 0.1 eV the masses are unsure, since a slight error in the levels could close it, or change a light mass greatly.", "The remaining notes are on the crystal's structure and ground state.", "The crystal lies 36 meV per atom above another structure of this formula, one from our own calculations in space group I4/mmm too but with its atoms arranged differently.", "Without a U, the gap in r²SCAN of a compound with moments on an open d shell can be several times too narrow."]}, "run_times": {"this_property": ["r²SCAN single point with band energies, 7 runs (14 atoms, 420 k-points, spin-polarised): from 27 s (bands at 2 k-points) to 2.0 min (bands at 320 k-points) on 16 vCPUs (Intel Xeon), summing to 9.7 min.", "BoltzTraP2, band interpolation and Boltzmann transport (14 atoms, 12 bands, 761 irreducible k-points): 27 s on 4 vCPUs (AMD EPYC).", "Together these used 2.6 vCPU-hours."]}}